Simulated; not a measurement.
{"formula": "TaCo2Cu", "space_group": "I4/mmm", "property": "relaxed structure and formation energy", "method": {"name": "r²SCAN", "program": "dft", "known_error": "On magnetic metals in our tests, it missed measured formation enthalpies by 0.08 eV per atom and volumes by 2% on average. Its competing phases and elements may have used any of our builds. Put on one zero, their energies agreed within 0.13 meV per atom in nine of ten, but about one magnetic run in fifty ended in another state."}, "notes": ["A learned potential took the relaxation's first steps, and DFT finished it. No distortion of lower symmetry was looked for, except any that an order of spins or orbitals brings, so the crystal may be unstable against one.", "The values with spin–orbit coupling rest on a further run, with no atom moved and the spins started along c. All the others leave it out.", "The hull is built from a list of measured and predicted phases of these elements, in the same method. Most of those were relaxed by a learned potential and then loosely by DFT, which in a few left the potential's cell as it was.", "In our tests the cohesive energies of 22 transition metals missed by 0.4 eV per atom on average, and a compound carries its elements' errors in proportion.", "The states at the Fermi level are averaged over about 0.1 eV.", "The formation energy is relative to bcc Ta, ferromagnetic fcc Co (lower in r²SCAN than its usual form) and fcc Cu.", "r²SCAN puts the magnetic metals Cr, Fe and Co too low in energy beside many of their compounds, so one that has been made can seem unstable, most of all where that element is among its competing phases. In our tests, the formation energies of CoSb, Co₂P, Zr₂Co, HfCo₂, FeGe, FeSi and Cr₃Si lay about 0.1 to 0.2 eV per atom above measured ones, but those of Pt's alloys with Cr or Fe (CrPt₃, FePt, FePt₃ and Fe₃Pt) lay about as far below.", "r²SCAN can give a metal moments that are too large, or that the real one lacks, and can choose the wrong order."], "values": {"formation_energy_eV_per_atom": -0.069, "energy_above_hull_meV_per_atom": 35, "cohesive_energy_eV_per_atom": 5.39, "band_gap_eV": 0.0, "states_at_fermi_level_per_eV_per_atom": 0.53, "unenhanced_sommerfeld_coefficient_mJ_per_K2_per_mol_of_atoms": 1.26, "density_g_per_cm3": 11.98, "volume_Å3_per_atom": 12.55, "magnetic_order": "antiferromagnetic", "kind_of_order_is_decided_in_this_method": true, "net_moment_μB_per_formula_unit": 0.0, "formation_energy_with_spin_orbit_eV_per_atom": -0.072, "band_gap_with_spin_orbit_eV": 0.0, "states_at_fermi_level_with_spin_orbit_per_eV_per_atom": 0.52, "dimensions_of_bonding": 3, "is_polar": false, "nearest_neighbours_Å": {"Co–Cu": 2.54, "Ta–Co": 2.54}, "neighbours": {"Ta": "8 Co at 2.54 Å and 6 Cu (2 at 2.84 and 4 at 2.97 Å)", "Co": "4 Ta at 2.54 Å, 4 Cu at 2.54 Å and 6 Co (2 at 2.84 and 4 at 2.97 Å)", "Cu": "8 Co at 2.54 Å and 6 Ta (2 at 2.84 and 4 at 2.97 Å)"}, "lowest_mixture_of_other_formulas": [{"formula": "TaCo", "space_group": "Pm-3m", "share_of_atoms": 0.5, "formation_energy_eV_per_atom": -0.207, "structure_is_from": "the Materials Project"}, {"formula": "Co", "share_of_atoms": 0.25}, {"formula": "Cu", "share_of_atoms": 0.25}], "energy_above_that_mixture_meV_per_atom": 35}, "structure": {"cell": {"a": 4.204, "c": 5.682}, "sites": [["Ta", "2a", 0, 0, 0], ["Co", "4d", 0, 0.5, 0.25], ["Cu", "2b", 0, 0, 0.5]], "relaxed_in": "r²SCAN", "before_relaxation": {"source": "a calculated one from the Alexandria database", "space_group": "Fm-3m", "cell": {"a": 5.851}, "sites": [["Ta", "4a", 0, 0, 0], ["Co", "8c", 0.25, 0.25, 0.25], ["Cu", "4b", 0.5, 0.5, 0.5]]}}, "notes_on_the_results": {"notes": ["The crystal's relaxation began in space group Fm-3m with 4 atoms in the primitive cell, and didn't keep that symmetry.", "Another structure of this formula, one built by analogy with a form of TaRh₂Cu, in space group Fm-3m, is level with the crystal, and has nearly the same volume."]}, "run_times": {"relaxation_and_ground_state": ["The learned potential PET-OMat, first guess at the structure, which DFT may not use (4 atoms): 9 s on 4 vCPUs (Intel Xeon).", "r²SCAN single point, 11 runs: from 3 s (4 atoms, 1,024 k-points, light settings) to 32 s (8 atoms, 512 k-points, spin-polarised, light settings) on 4 vCPUs, summing to 3.1 min.", "r²SCAN relaxation, 4 runs (4 atoms): from 4 s (9×9×9 k-mesh, 5 steps) to 12 s (9×9×9 k-mesh, spin-polarised, 6 steps) on 4 vCPUs, summing to 34 s.", "r²SCAN relaxation (8 atoms, 392 k-points, spin-polarised, 6 steps): 19 s on 16 vCPUs (Intel Xeon).", "r²SCAN single point with band energies (8 atoms, 864 k-points, bands at 207 k-points, spin-polarised): 12 s on 16 vCPUs (AMD EPYC).", "r²SCAN single point with density of states (8 atoms, 245 k-points, 1,960-point k-mesh for the density of states, spin-polarised): 13 s on 16 vCPUs (Intel Xeon).", "r²SCAN+SOC single point with density of states (8 atoms, 245 k-points, 1,960-point k-mesh for the density of states): 28 s on 16 vCPUs (Intel Xeon).", "Together these used 34 vCPU-minutes."]}}